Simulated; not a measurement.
{"film": "amorphous In–Ga–Zn oxide (In:Ga:Zn = 2:1:2)", "defect": "one added H", "method": "Plane-wave PAW DFT in VASP 6.6.1, with the potentials In_d, Ga_d_GW, Zn, O and H, at 450 eV, in a periodic amorphous cell of about 72 metal atoms, made self-consistent at the one k-point (¼, ¼, ¼). Each run begins with a rough one in PBEsol, which in a charged cell gives a BRMIX warning, as it starts from neutral atoms. Every run is a single point at a structure that r²SCAN relaxed in our DFT code, in a cell that a learned potential had quenched. A defect's structure is a minimum from a search about one site. It needn't be the lowest there, nor its charge the stable one. The cell has one defect for about 100 O, and a uniform background cancels any charge. Its O are matched to the perfect film's by the least movement, which also names any vacant site, and a distance from the defect is from the nearest of that site and its H. r²SCAN and LAK are meta-GGAs, and HSE06 is a screened hybrid. A quadrupole coupling, as NMR sees it, is C_Q = eQV_zz/h, where V_zz is the largest principal value in size of the electric field gradient at the nucleus, with the atoms at rest and no spin. η is that tensor's asymmetry, from 0 to 1, and near 1 the sign of C_Q means little. Q is 2.85783 for ²H, −25.58 for ¹⁷O, 772 for ¹¹⁵In, 107 for ⁷¹Ga and 122 for ⁶⁷Zn, in mb (Pyykkö, Mol. Phys. 116, 1328, 2018), the last good to 8%. The cores are frozen, so their polarisation is left out. The atoms described are any H, any hydroxyl's O, the nearest metal to any H on metal and, where electrons are trapped, the nearby metal or pair of metals whose spheres gain most s electrons in r²SCAN. Beside an H, those must also match the metals that hold the electrons in our DFT code. If that leaves no O or no metal, the most changed one is added, which is that within 4 Å whose 1s level the defect moves most, up or down. In, Ga and Zn count as bonded to O within 2.65, 2.35 and 2.5 Å, and to H within 2.45, 2.2 and 2.25, and H to O within 1.3.", "film's_making": "The film is modelled by 7 cubic, periodic and stoichiometric cells of 161 atoms, with no surface and no hydrogen of their own. A learned potential cooled each from a melt, at 10 K/ps from 1,900 to 700 K, at no pressure. 1 more of this film's cells was dropped for beginning to crystallise. r²SCAN relaxed the cells to zero pressure, though a cube keeps a shear stress of about 1 GPa, and aged them: it put a vacancy (neutral, and +2) or a proton at each O, or a hydride beside each metal atom, relaxed, undid that and relaxed again, and kept any form that was over 0.04 eV lower with no O–O or metal–metal bond. A wider search can still find lower ones. A sputtered or ALD film isn't made so, and its structure may differ.", "known_errors": "Against PySCF's r²SCAN with all electrons in 11 small molecules, the gradients at In, Ga and Zn were on average 10 to 12% too small with the usual potentials, and 2 to 4% with semicore ones, which free the next s and p shells. With either they were about 4% too small at O, and 3% too large at H. In four cells of amorphous InGaZnO₄, semicore potentials raised In's by 10%, Ga's by 9% and Zn's by 4%. No value here is corrected for that. In five defects' cells with the usual potentials, a cutoff of 600 eV or four k-points moved an element's in r²SCAN by under 1% on average. No larger cell was tried, and no second code has repeated a film.", "lab_check": "Against seven measured couplings of Zn, Ga and O in crystalline oxides and hydroxides, r²SCAN's median miss was 20%, which misses our bar of 15%, LAK's 20% and HSE06's 18%. r²SCAN's were 20 to 26% too small at three Ga, 43% at the one Zn, and up to 17% too large at three O. With semicore potentials, which we tried afterwards, its median miss was 18%. We found none at In or H, or in a film.", "series": "Quadrupole couplings: added H atoms in amorphous In–Ga–Zn oxide (In:Ga:Zn = 2:1:2)", "cell": {"name": "cell 7, site 113", "atoms_with_no_defect": "In28 Ga14 Zn28 O91", "side_Å": 12.69, "film's_density_g/cm³": 6.03}, "charge": "+1", "hydrogen_is": "a hydroxyl", "atoms_within_4_Å_of_the_defect_or_described_below,_by_their_numbers_in_this_cell,_xyz_in_Å": "H 161: 0.00 0.00 0.00; O 113: 0.43 -0.51 -0.70; O 124: -1.39 1.60 0.36; Ga 41: 2.28 -0.54 -0.51; Zn 66: -0.42 0.11 -2.40; O 137: -1.20 -2.21 1.24; Ga 36: -2.80 0.68 -0.41; Zn 44: 0.87 -2.28 1.66; O 125: -2.25 -0.15 -1.92; O 114: 2.81 1.10 0.14; O 156: 0.89 1.05 2.69; O 117: 2.67 -1.43 1.06; In 2: -0.42 3.24 -0.70; O 86: -0.47 2.08 -2.59; O 158: -1.83 -0.04 3.01; Zn 62: 2.71 0.52 2.18; In 0: -1.84 2.12 2.34; Ga 40: -0.09 -0.09 3.68; Ga 39: -2.75 -1.52 1.95; O 90: 0.92 3.46 1.31; O 120: 3.03 -1.03 -2.10; O 84: -3.76 -0.50 0.71; In 21: -1.10 -3.70 -0.35; Ga 31: 2.53 2.92 0.50; O 95: 0.36 -0.73 -3.89", "nuclei": [{"nucleus": "²H of atom 161", "is": "a hydroxyl's H", "neighbours_(and_how_many_O_each_metal_has)": "nearest O at 0.975 and 2.15 Å; its O has Ga at 1.86 Å (4 O), Zn at 2.00 Å (4 O)", "C_Q_MHz": {"r²SCAN": 0.269, "LAK": 0.269, "HSE06": 0.27}, "η": {"r²SCAN": 0.07, "LAK": 0.07, "HSE06": 0.07}}, {"nucleus": "¹⁷O of atom 113", "is": "a hydroxyl's O", "neighbours_(and_how_many_O_each_metal_has)": "Ga at 1.86 Å (4 O), Zn at 2.00 Å (4 O); H at 0.975 Å", "from_the_defect_Å": 0.97, "in_the_perfect_film": "Ga at 1.83 Å (4 O), Zn at 1.98 Å (4 O), In at 2.25 Å (5 O)", "moved_from_there_Å": 0.71, "in_the_perfect_film_in_r²SCAN": {"C_Q_MHz": 5.79, "η": 0.5}, "C_Q_MHz": {"r²SCAN": -6.23, "LAK": -6.43, "HSE06": -6.3}, "η": {"r²SCAN": 0.83, "LAK": 0.72, "HSE06": 0.85}}, {"nucleus": "¹¹⁵In of atom 2", "is": "the most changed metal within 4 Å", "neighbours": "O at 2.17, 2.18, 2.18, 2.22, 2.22 and 2.43 Å; nearest metal In at 3.09 Å", "from_the_defect_Å": 3.34, "in_the_perfect_film": "O at 2.15, 2.18, 2.19, 2.20, 2.22 and 2.41 Å; nearest metal In at 3.09 Å", "moved_from_there_Å": 0.04, "in_the_perfect_film_in_r²SCAN": {"C_Q_MHz": 151, "η": 0.97}, "C_Q_MHz": {"r²SCAN": 152, "LAK": 151, "HSE06": 160}, "η": {"r²SCAN": 0.98, "LAK": 0.97, "HSE06": 0.97}}], "other_atoms_within_4_Å": {"columns": "the atom (and its neighbours), its distance from the defect in Å, C_Q in MHz in the perfect film in r²SCAN, the same here in r²SCAN, LAK and HSE06, and η here in r²SCAN", "rows": ["O 124 (In2Ga) 2.15 5.66 4.80 4.46 5.02 0.44", "Ga 41 (4 O) 2.40 16.5 -11.3 -11.4 -12.0 0.20", "Zn 66 (4 O) 2.44 23.9 -18.0 -18.3 -18.8 0.60", "O 137 (InGaZn, was InGaZn2) 2.80 -3.83 4.56 4.26 4.78 0.94", "Ga 36 (4 O) 2.91 15.2 14.2 14.3 14.8 0.39", "Zn 44 (4 O) 2.95 35.0 22.3 22.8 22.5 0.75", "O 125 (InGaZn) 2.96 4.88 5.17 4.76 5.40 0.78", "O 114 (Ga2Zn2) 3.02 -4.20 -3.68 -3.47 -3.89 0.52", "O 156 (InGaZn) 3.03 3.64 -3.56 -3.35 -3.72 0.87", "O 117 (GaZn3) 3.21 3.41 3.98 3.79 4.07 0.51", "O 86 (In2GaZn) 3.36 -2.44 -2.49 -2.42 -2.57 0.50", "O 158 (InGa2Zn) 3.52 -1.93 -1.90 -1.79 -1.99 0.96", "Zn 62 (5 O) 3.52 10.8 -14.2 -14.5 -14.7 0.73", "In 0 (5 O) 3.66 127 123 124 131 0.62", "Ga 40 (4 O) 3.69 -15.6 -14.8 -14.9 -15.5 0.44", "Ga 39 (5 O) 3.69 -18.4 -19.0 -19.3 -20.0 0.71", "O 90 (In2GaZn) 3.81 2.77 2.80 2.74 2.88 0.43", "O 120 (In2Ga) 3.83 6.06 5.83 5.43 6.07 0.53", "O 84 (In2Ga2) 3.86 1.93 1.85 1.75 1.93 0.29", "In 21 (5 O) 3.87 253 214 211 226 0.14", "Ga 31 (5 O) 3.89 -16.8 -17.9 -18.1 -18.8 0.27", "O 95 (In2Zn) 3.97 5.57 5.15 4.67 5.43 0.17"]}, "run_times": ["r²SCAN ground state, with core levels and field gradients, in VASP, 2 runs (161 to 162 atoms): 594 to 686 s each on 16 vCPUs (AMD EPYC, Intel Xeon).", "LAK ground state, with core levels and field gradients, in VASP (162 atoms): 702 s on 16 vCPUs (AMD EPYC).", "HSE06 ground state, with core levels and field gradients, in VASP (162 atoms): 3,802 s on 16 vCPUs (Intel Xeon)."]}